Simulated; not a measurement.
{"formula": "Be3Al2Si6O18", "space_group": "P6/mcc", "property": "relaxed structure and ground state", "method": {"name": "vdW-DF-cx", "program": "VASP 6.6.1", "in_general": "The crystal is relaxed with density functional theory in VASP, a plane-wave PAW code, using vdW-DF-cx, a nonlocal van der Waals functional, with spin. DFT starts from a learned potential's guess (PET-MAD or PET-OMat) where that lies near the starting structure, and from the starting structure too where the guess goes far. A few collinear magnetic orders are tried wherever a moment survives, and the relaxation keeps the starting symmetry unless such an order lowers it. All this is at 0 K, for perfectly ordered crystals, without zero-point energy, spin–orbit coupling or a Hubbard U. VASP gives the energies, forces and stresses, and our own optimiser moves the atoms and the cell, with the stress corrected for the finite cutoff."}, "values": {"volume_Å3_per_atom": 11.89, "density_g_per_cm3": 2.59, "formation_energy_eV_per_atom": -2.903, "band_gap_eV": 5.2, "least_direct_gap_eV": 5.28, "magnetic_order": "none"}, "structure": {"cell": {"a": 9.273, "c": 9.26}, "sites": [["Be", "6f", 0.5, 0, 0.25], ["Al", "4c", "1/3", "2/3", 0.25], ["Si", "12l", 0.1161, 0.3884, 0], ["O", "12l", 0.0735, 0.7634, 0], ["O", "24m", 0.1456, 0.4994, 0.1456]], "relaxed_in": "vdW-DF-cx", "starting_structure": "a measured one from the Crystallography Open Database", "before_relaxation": {"space_group": "P6/mcc", "cell": {"a": 9.208, "c": 9.188}, "sites": [["Be", "6f", 0.5, 0, 0.25], ["Al", "4c", "1/3", "2/3", 0.25], ["Si", "12l", 0.1159, 0.3876, 0], ["O", "12l", 0.0734, 0.7631, 0], ["O", "24m", 0.1456, 0.4985, 0.1453]]}}, "measured": ["Measured at an unlisted temperature: a = 9.208 Å and c = 9.188 Å (Hazen et al., American Mineralogist 71, 977, 1986; COD 9001018). The relaxed volume is 2.2% larger. In the measured cell, the relaxed fractional coordinates put every atom within 0.01 Å of its measured place."], "notes_on_the_results": {"notes": ["Relaxed Be₃Al₂Si₆O₁₈: space group P6/mcc, 58 atoms in the primitive cell, 11.89 Å³ per atom, 2.59 g/cm³", "Neighbours: Be has 4 O at 1.66 Å [BeO₄, with angles of 91, 109 and 132°]. Al has 6 O at 1.92 Å [AlO₆ octahedron, angles 76 to 97°]. Si has 4 O (2 at 1.61 and 2 at 1.63 Å) [SiO₄ tetrahedron]. O1 has 2 Si at 1.61 Å (168° apart). O2 has 1 Si at 1.63 Å, 1 Be at 1.66 Å and 1 Al at 1.92 Å. The shortest Be–Al distance is 2.68 Å, Be–Si 2.95 Å, Si–Si 3.20 Å and Al–Si 3.30 Å.", "Formation energy: −2.903 eV per atom, from hcp Be (space group P6_3/mmc), fcc Al (space group Fm-3m), Si (space group Fd-3m) and O₂ molecules.", "Magnetism: no moments survive from a start with parallel spins.", "Band gap (vdW-DF-cx): 5.20 eV, indirect, from K to Γ. The least direct gap is 5.28 eV, at Γ."]}, "run_times": {"this_calculation": ["The learned potential PET-MAD, first guess at the structure, which DFT may not use (58 atoms): 14 s on 4 vCPUs (Intel Xeon).", "VASP, vdW-DF-cx single point, 2 runs (58 atoms): 3.6 min (2×2×2 k-mesh, spin-polarised, light settings) and 5.3 min (4×4×4 k-mesh) on 32 vCPUs.", "The learned potential PET-OMat, finite-difference Hessian to precondition DFT's relaxation (58 atoms): 14 s on 4 vCPUs (AMD EPYC).", "VASP, vdW-DF-cx relaxation (58 atoms, 2×2×2 k-mesh, 3 steps): 5.6 min on 32 vCPUs (Intel Xeon).", "VASP, vdW-DF-cx single point with band energies (58 atoms, 3×3×3 k-mesh, bands at 66 k-points): 16 min on 32 vCPUs (Intel Xeon).", "Together these used 16 vCPU-hours."]}}